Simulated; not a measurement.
{"formula": "ScIn2NpO8", "space_group": "Cmmm", "property": "Mössbauer parameters", "of": {"nucleus": "237Np"}, "method": {"name": "r²SCAN", "program": "dft", "known_error": "In our tests its isomer shifts missed 6 measured ones by 6 mm/s on average, of a range of 92."}, "notes": ["The parameters are for atoms at rest. They are calculated with harder PAW data than usual. Velocities are for the γ ray of 59.54 keV. The coupling is eQVzz, for the ground level's tabulated quadrupole moment Q of +3886 mb (Stone, IAEA, INDC(NDS)-0833, 2021).", "The isomer shift is against NpAl₂, from the density at the nucleus by a straight line that is fitted to the measured shifts of 6 sites. So few sites, of which only one is in a metal, make the known error itself unsure. The one of Np(VI) was missed by 16 mm/s when it was left out of the fit. We haven't compared this nucleus's calculated couplings with measured ones.", "Spin–orbit coupling is left out, which can move the gradients at and beside In and Np. In our tests it moved some heavy elements' by next to nothing, and Bi's in Bi₂Se₃ by over half.", "The remaining notes are on the crystal's structure and ground state.", "Where empty 5f levels set the gap, that in r²SCAN can be far narrower than a hybrid functional's, and we haven't tested it against measurement.", "With spin–orbit coupling a gap in r²SCAN is usually too narrow, so it needn't be nearer the real one than the gap without."], "structure": {"cell": {"a": 6.836, "b": 7.04, "c": 6.559}, "sites": [["Sc", "2a", 0, 0, 0], ["In", "4l", 0, 0.5, 0.2394], ["Np", "2d", 0, 0, 0.5], ["O", "4g", 0.2968, 0, 0], ["O", "4h", 0.3004, 0, 0.5], ["O", "8n", 0, 0.1821, 0.2669]], "relaxed_in": "r²SCAN", "starting_structure": "a calculated one from the Alexandria database"}, "values": {"sites": {"Np": {"isomer_shift_mm_per_s": -81, "quadrupole_coupling_mm_per_s": null}}}, "ground_state": {"method": "r²SCAN", "program": "dft", "energy_above_hull_meV_per_atom": 70, "magnetic_order": "none"}, "notes_on_the_results": {"notes": ["At Np the calculation gives a quadrupole coupling eQVzz of +82.39 mm/s, from Vzz = +42.1 along b and η = 0.30, with Vzz in 10²¹ V/m².", "No quadrupole coupling is given as a value, since the f shell may be partly filled, and this calculation can't be relied on for which of its orbitals are filled."]}, "run_times": {"this_property": ["r²SCAN single point with electric field gradients (12 atoms, 256 k-points, 800 eV cutoff): 58 s on 4 vCPUs (Intel Xeon)."]}}